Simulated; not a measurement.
{"formula": "ZrPd3", "space_group": "P6_3/mmc", "property": "relaxed structure and ground state", "method": {"name": "RPBE", "program": "dft", "in_general": "The crystal is relaxed with density functional theory in a plane-wave PAW code, using RPBE, a GGA functional, with spin. DFT starts from a learned potential's guess (PET-MAD or PET-OMat) where that lies near the starting structure, and from the starting structure too where the guess goes far. A few collinear magnetic orders are tried wherever a moment survives, and the relaxation keeps the starting symmetry unless such an order lowers it. All this is at 0 K, for perfectly ordered crystals, without zero-point energy, spin–orbit coupling, a Hubbard U or long-range dispersion forces."}, "structure": {"cell": {"a": 5.728, "c": 9.417}, "sites": [["Zr", "2a", 0, 0, 0], ["Zr", "2c", "1/3", "2/3", 0.25], ["Pd", "6g", 0.5, 0, 0], ["Pd", "6h", 0.8308, 0.6616, 0.25]], "relaxed_in": "RPBE", "starting_structure": "a measured one from the Crystallography Open Database", "before_relaxation": {"space_group": "P6_3/mmc", "cell": {"a": 5.612, "c": 9.235}, "sites": [["Zr", "2a", 0, 0, 0], ["Zr", "2c", "1/3", "2/3", 0.25], ["Pd", "6g", 0.5, 0, 0], ["Pd", "6h", 0.833, 0.666, 0.25]]}}, "values": {"volume_Å3_per_atom": 16.73, "density_g_per_cm3": 10.19, "formation_energy_eV_per_atom": -0.806, "band_gap_eV": 0.0, "magnetic_order": "none"}, "measured": ["Measured at an unlisted temperature: a = 5.612 Å and c = 9.235 Å (Transactions of the Metallurgical Society of AIME 215, 976, 1959; COD 1523504). The relaxed volume is 6.2% larger. In the measured cell, the relaxed fractional coordinates put every atom within 0.03 Å of its measured place."], "notes_on_the_results": {"notes": ["Relaxed ZrPd₃: space group P6_3/mmc, 16 atoms in the primitive cell, 16.73 Å³ per atom, 10.19 g/cm³", "Neighbours: Zr1 has 12 Pd (6 at 2.86 and 6 at 2.89 Å) [cuboctahedron]. Zr2 has 12 Pd (6 at 2.86 and 6 at 2.88 Å) [anticuboctahedron]. Pd1 has 8 Pd (4 at 2.86 and 4 at 2.87 Å) and 4 Zr (2 at 2.86 and 2 at 2.88 Å) [cuboctahedron]. Pd2 has 8 Pd (2 at 2.82, 4 at 2.87 and 2 at 2.91 Å) and 4 Zr (2 at 2.86 and 2 at 2.89 Å) [anticuboctahedron].", "Formation energy: −0.806 eV per atom, from hcp Zr (space group P6_3/mmc) and fcc Pd (space group Fm-3m, ferromagnetic in RPBE, unlike the real metal).", "Magnetism: no moments. No lower state came from starting with parallel spins.", "Band gap (RPBE): none, so it is a metal. Its electrons could fill whole bands, but these overlap the next by at least 1.07 eV. The density of states at the Fermi level, averaged over about 0.1 eV, is 0.22 per eV per atom."]}, "run_times": {"this_calculation": ["RPBE single point, 5 runs (16 atoms): from 11 s (48 k-points, spin-polarised) to 27 s (486 k-points) on 4 vCPUs (AMD EPYC), summing to 85 s.", "RPBE relaxation (16 atoms, 196 k-points, 5 steps): 6 s on 16 vCPUs (AMD EPYC).", "RPBE single point with band energies (16 atoms, 245 k-points, bands at 90 k-points): 14 s on 16 vCPUs (AMD EPYC).", "Together these used 11 vCPU-minutes."]}}